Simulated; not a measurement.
{"formula": "HfTaAs", "space_group": "Pnma", "property": "plasma frequency and Fermi velocity", "method": {"name": "r²SCAN", "program": "The DFT code and BoltzTraP2 26.3.1", "known_error": "In our tests on 28 metals, its plasma frequencies missed the measured ones by 13% in the median and were mostly too high, most of all in the magnets Fe and FeSn, at 1.7 and 2.6 times the measured."}, "notes": ["BoltzTraP2 interpolated the bands from 2960 irreducible k-points. The sums over the Fermi surface are at 300 K, without spin–orbit coupling. The plasma frequency is Drude's, unscreened. All electrons are taken to have one mean free path λ, which isn't calculated. Correlations that make electrons heavier are left out."], "structure": {"cell": {"a": 7.027, "b": 3.569, "c": 8.513}, "sites": [["Hf", "4c", 0.0379, 0.25, 0.165], ["Ta", "4c", 0.1378, 0.25, 0.5599], ["As", "4c", 0.2585, 0.25, 0.8546]], "relaxed_in": "r²SCAN", "starting_structure": "a calculated one from the Open Quantum Materials Database"}, "values": {"plasma_frequency_eV": 3.3, "rms_fermi_velocity_1e5_m_per_s": 3.92, "resistivity_times_mean_free_path_1e-16_ohm_m2": 19.8, "lowest_plasma_frequency_eV": 2.94, "highest_plasma_frequency_eV": 3.51, "resistivity_times_mean_free_path_along_best_axis_1e-16_ohm_m2": 17.5, "resistivity_times_mean_free_path_along_worst_axis_1e-16_ohm_m2": 24.4}, "ground_state": {"method": "r²SCAN", "program": "dft", "energy_above_hull_meV_per_atom": 0, "magnetic_order": "none"}, "notes_on_the_results": {"notes": ["The plasma frequency is 3.51 eV along a, 3.42 along c and 2.94 along b, with a root mean square of 3.30. On their own k-mesh, these sums have 0.48 states per eV and atom at the Fermi level.", "The resistivity times λ is 17.5 × 10⁻¹⁶ Ω m² along a, 18.7 along c and 24.4 along b, with a harmonic mean of 19.8."]}, "run_times": {"this_property": ["r²SCAN single point with band energies, 6 runs (12 atoms, 216 k-points): from 22 s (bands at 75 k-points) to 1.9 min (bands at 320 k-points) on 4 vCPUs, summing to 5.5 min.", "r²SCAN single point with band energies, 4 runs (12 atoms, 216 k-points): from 24 s (bands at 320 k-points) to 73 s (bands at 1,480 k-points) on 16 vCPUs (AMD EPYC), summing to 3.7 min.", "BoltzTraP2, band interpolation and Boltzmann transport, 5 runs (12 atoms): from 3 s (6 bands, 75 irreducible k-points) to 49 s (7 bands, 2,960 irreducible k-points) on 4 vCPUs (Intel Xeon), summing to 70 s.", "Together these used 86 vCPU-minutes."]}}